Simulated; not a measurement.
{"formula": "VO", "space_group": "Pmmn", "property": "electric field gradients and quadrupole couplings", "method": {"name": "r²SCAN+U (U = 1 eV on V)", "program": "dft", "known_error": "In our tests on 74 crystals, none a known magnet or with a U, 83 quadrupole couplings lay typically 10% from the measured ones, but small ones can be far off, and in four salts with nearly degenerate d orbitals Fe's Mössbauer splittings were mostly 1.6 to 3 times too large."}, "notes": ["The gradients are for atoms at rest. Vzz is the tensor's principal value of largest size. A coupling is the size of eQVzz/h, for the isotope's tabulated quadrupole moment Q (Stone, IAEA, INDC(NDS)-0833, 2021).", "The gradients are those of the magnetic state, whose order, uneven filling of the orbitals or slight distortion can give a site a gradient or an asymmetry that the structure's symmetry forbids. Where it makes a site's atoms differ, the largest is given. An NQR line leaves out the hyperfine field of that order, which would split it.", "The remaining notes are on the crystal's structure and ground state.", "A non-collinear magnetic order, of which none was calculated, may be lower.", "In our tests on oxides, the gap in r²SCAN with a U missed measured ones by 0.5 eV on average, and was about as often too wide as too narrow.", "r²SCAN+U can choose the wrong magnetic order, or give one to a crystal that really has none."], "caution": "The crystal's structure or ground state is in some doubt; see the notes after the results.", "structure": {"origin_choice": 2, "cell": {"a": 3.149, "b": 4.299, "c": 2.958}, "sites": [["V", "2a", 0.25, 0.25, 0.2146], ["O", "2b", 0.25, 0.75, 0.2818]], "relaxed_in": "r²SCAN+U (U = 1 eV on V)", "starting_structure": "a calculated one from the Materials Project"}, "values": {"sites": {"V": {"Vzz_1e21_V_per_m2": 0.44, "asymmetry": 0.71, "Vzz_axis": "along c", "isotope": "51V", "quadrupole_coupling_size_MHz": 0.558, "highest_NQR_line_MHz": 0.113}, "O": {"Vzz_1e21_V_per_m2": -0.42, "asymmetry": 0.74, "isotope": "17O", "quadrupole_coupling_size_MHz": 0.261, "highest_NQR_line_MHz": 0.072}}}, "ground_state": {"method": "r²SCAN+U", "program": "dft", "energy_above_hull_meV_per_atom": 0, "magnetic_order": "antiferromagnetic"}, "notes_on_the_results": {"notes": ["By Löwdin's projections, V's d orbitals hold 3.66 electrons, and dxy + dx²−y² − (dxz + dyz)/2 − dz² is −0.02, with z along the axis of Vzz. These counts move charge from anions to cations, so they compare only between sites with like neighbours, and to about 0.03 electron. A positive imbalance makes Vzz more positive, but uneven p orbitals, which aren't counted, often outweigh it.", "The remaining notes are on the crystal's structure and ground state.", "The crystal's relaxation began in space group C2/m with 4 atoms in the primitive cell, and ended within 0.03 Å of the higher symmetry of space group Pmmn.", "The lowest calculated mixture of competing phases rests on the fitted energy of V, with which that metal's compounds are usually off by 0.1 eV for each of its atoms, and seldom by over 0.3. Alloys and other metal-rich compounds of V are left out in r²SCAN+U, and one of them might lower the mixture."]}, "run_times": {"this_property": ["r²SCAN+U single point with electric field gradients (16 atoms, 216 k-points, spin-polarised): 16 s on 16 vCPUs (AMD EPYC).", "r²SCAN+U single point (16 atoms, 216 k-points, spin-polarised): 14 s on 16 vCPUs (AMD EPYC).", "Together these used 8.0 vCPU-minutes."]}}